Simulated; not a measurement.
{"formula": "Ti3Pt7", "space_group": "C2/m", "property": "Bader charges", "method": {"name": "r²SCAN, with Bader's analysis of the density", "program": "our DFT code", "known_error": "In our tests on over 100 crystals, our DFT code's and VASP's mean charges of an element differed by 0.01 e in the median, and by about 0.3 e at most, in perchlorates, where our DFT code's match a calculation with all the electrons."}, "notes": ["Sites are numbered by element in the order of the structure's list, and are given only where an element's atoms differ by 0.05 e or more.", "A Bader charge is not an oxidation state: in a salt it's usually smaller, and in an alloy it also counts how the atoms share the space.", "Our own script averages the atoms' charges, and gives any maximum of the density on a bond between two like atoms of a non-metal or metalloid to those atoms.", "Electrons between the atoms, as in an electride, count as an atom's unless the density has a maximum there.", "The values leave out spin–orbit coupling."], "values": {"mean_charges_e": {"Ti": 1.65, "Pt": -0.71}, "charges_of_unlike_sites_e": {"Pt1": -0.6, "Pt2": -0.83, "Pt3": -0.72, "Pt4": -0.62}, "mean_basin_volumes_Å3": {"Ti": 8.9, "Pt": 17.8}}, "structure": {"cell": {"a": 14.22, "b": 3.942, "c": 5.531, "beta": 102.05}, "sites": [["Ti", "2a", 0, 0, 0], ["Ti", "4i", 0.1952, 0, 0.6257], ["Pt", "2c", 0, 0, 0.5], ["Pt", "4i", 0.2014, 0, 0.1224], ["Pt", "4i", 0.395, 0, 0.6866], ["Pt", "4i", 0.4034, 0, 0.1951]], "relaxed_in": "r²SCAN", "starting_structure": "a calculated one from the Alexandria database"}, "ground_state": {"method": "r²SCAN", "program": "our DFT code", "energy_above_hull_meV_per_atom": 16, "magnetic_order": "none"}, "run_times": {"this_property": ["Our DFT code, r²SCAN single point with Bader charges (10 atoms, 648 k-points): 20 s on 16 vCPUs (AMD EPYC)."]}}